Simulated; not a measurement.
{"formula": "BaIrSi", "space_group": "Cmce", "property": "optical response and colour of a metal", "method": {"name": "r²SCAN", "program": "dft", "known_error": "In our tests on 21 metals, its reflectance near 633 nm missed the measured one by 4 percentage points in the median, but by 19 to 28 in copper, TiN and AuAl₂, and in an earlier test by 38 in VN."}, "notes": ["The spectrum is that of independent particles, without local fields or spin–orbit coupling. The free electrons' damping isn't calculated, but taken as 0.1 eV. The transitions between bands are smeared by 0.1 eV, and their lifetimes, which would smooth peaks and dips, are left out.", "A reflectance is a flat surface's at normal incidence, and the colour is that of its mirror reflection in daylight. They and ε are means over polarisations. The film is free-standing and has that mean ε, and the sunlight is AM1.5G. The sphere is far smaller than the wavelength, and a value for a range is a mean over photon energy. The dip is the lowest clear local minimum from 390 to 750 nm, and its place is only rough.", "The lowest plasmon is taken as the first energy at which ε₁ rises through zero with an ε₂ under 2, or under 5 if that zero is sharp. The strongest peak of energy loss can lie far higher. Over 8 eV ε₁ often grazes zero, so the plasmon can be many eV wide, and another zero could have counted. Its energy hasn't been tested against measurement."], "caution": "The crystal's structure or ground state is in some doubt; see the notes after the results.", "structure": {"cell": {"a": 10.29, "b": 7.849, "c": 7.834}, "sites": [["Ba", "8d", 0.1889, 0, 0], ["Ir", "8f", 0, 0.1284, 0.371], ["Si", "8f", 0, 0.1664, 0.6662]], "relaxed_in": "r²SCAN", "starting_structure": "a calculated one from the Alexandria database"}, "values": {"unscreened_plasma_energy_of_free_electrons_eV": 2.73, "least_unscreened_plasma_energy_over_polarisations_eV": 0.98, "polarisation_of_plasmon_and_onset": "along c", "lowest_plasmon_eV": 11.26, "interband_onset_eV": null, "reflectance_percent": {"450 nm": 38, "550 nm": 36, "633 nm": 40, "650 nm": 40}, "permittivity_at_633_nm": {"ε1": 2.2, "ε2": 8.5}, "dip_in_reflectance": {"wavelength_nm": 520, "reflectance_percent": 34}, "interband_ε2": {"0.5 eV": 37, "0.75 eV": 31, "1 eV": 20, "1.25 eV": 13, "1.5 eV": 10, "2 eV": 8.4, "3 eV": 7.1, "5 eV": 6.4}, "colour_CIELAB": {"L*": 67, "a*": 4, "b*": 0, "C*": 4}, "sunlight_absorbed_by_an_opaque_piece_percent": 56, "daylight_through_a_10_nm_film_percent": 48, "width_of_hyperbolic_range_eV": 0.0, "absorption_of_a_small_sphere_in_water_um2_per_um3": {"400 to 700 nm": 20, "700 to 1350 nm": 7.3}, "mean_interband_ε2_from_800_to_2500_nm": 22}, "ground_state": {"method": "r²SCAN", "program": "dft", "energy_above_hull_meV_per_atom": 0, "magnetic_order": "none"}, "notes_on_the_results": {"notes": ["The free electrons' plasma energy is 2.73 eV (1.0 along a, 3.0 along b and 3.5 along c). The plasmon is given for light polarised along c, where the crystal conducts best. That polarisation's ε₁ first rises through zero at 2.29 eV, but with an ε₂ of 7.6 that is too damped to count as a plasmon. The lowest zero that is sharp, or has little loss, is the plasmon at 11.26 eV.", "For light polarised along c, the ε₂ of the transitions between bands is already over 1 at 0.3 eV, the lowest energy that is looked at, so no onset is given. A clear window, in which it stays under 1 just above the plasmon, is looked for only where the plasmon lies under 5 eV.", "At 633 nm, by axis, ε is 9.1 + 4.0i along a, −0.68 + 10i along b and −1.7 + 11i along c. Depending on the polarisation, it reflects 28% along a, 44% along b and 48% along c, a contrast of 20 points.", "The absorption of a small sphere of it in water has no strong, clear peak between 0.5 and 5 eV, but rises to 48 μm² per μm³ by 5 eV. The sphere's plasmon needs ε₁ near −3.5 and a small ε₂.", "From 5.47 eV to 8 eV, the highest that is looked at, ε₁ is negative for one polarisation and positive for another, and that is the widest of several such stretches. But to count as hyperbolic it has to be larger in size than ε₂ in both, and no such range is 0.05 eV wide. Within that stretch it comes nearest at 6.08 eV, where ε is 1.6 + 6.4i along a, −0.77 + 5.2i along b and −0.92 + 5.1i along c.", "The remaining notes are on the crystal's structure and ground state.", "Learned potentials relaxed some other structures of this formula and put them higher, and DFT didn't calculate them, so one may still be lower."]}, "run_times": {"this_property": ["r²SCAN single point with independent-particle optics (12 atoms, 192 k-points, 96-point k-mesh for the optics, 191 bands, k·p interpolation between the k-points): 2.1 min on 4 vCPUs (Intel Xeon)."]}}